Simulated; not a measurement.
{"formula": "EuGd2BeO5", "space_group": "P2_1/c", "property": "a calculation that gave no result", "of": {"calculation": "magnetocrystalline anisotropy", "settings": {"functional": "r2SCAN", "self-consistent": true}}, "method": {"name": "magnetocrystalline anisotropy, for the crystal as relaxed in r²SCAN", "program": "dft"}, "notes": ["The remaining notes are on the crystal's structure and ground state.", "r²SCAN can make the volume of a compound of divalent Eu 5% too small.", "r²SCAN puts europium's filled 4f states too high, so the real gap may be much wider than r²SCAN's.", "r²SCAN can choose the wrong magnetic order, or give one to a crystal that really has none."], "caution": "The crystal's structure or ground state is in some doubt; see the notes after the results.", "structure": {"cell": {"a": 7.126, "b": 6.475, "c": 9.395, "beta": 90.44}, "sites": [["Eu", "4e", 0.0203, 0.0821, 0.3277], ["Gd", "4e", 0.2507, 0.5953, 0.4775], ["Gd", "4e", 0.4774, 0.083, 0.3236], ["Be", "4e", 0.2549, 0.1926, 0.5996], ["O", "4e", 0.0592, 0.1938, 0.0657], ["O", "4e", 0.269, 0.1325, 0.7747], ["O", "4e", 0.2745, 0.6658, 0.7208], ["O", "4e", 0.2707, 0.522, 0.0092], ["O", "4e", 0.4431, 0.181, 0.0687]], "relaxed_in": "r²SCAN", "starting_structure": "a measured one from the Crystallography Open Database"}, "ground_state": {"method": "r²SCAN", "program": "dft", "energy_above_hull_meV_per_atom": 0, "magnetic_order": "ferrimagnetic", "kind_of_order_is_decided_in_this_method": false}, "notes_on_the_results": {"notes": ["The anisotropy is not settled, since the spins' response to spin–orbit coupling comes out unstable. An unstable response may be the method's fault, or the calculated collinear order may be no minimum.", "The remaining notes are on the crystal's structure and ground state.", "The magnetic order is undecided, since the lowest states are too close to rank with confidence."]}, "run_times": {"this_calculation": ["r²SCAN single point with force-theorem magnetic anisotropy, stopped by an error, 3 runs (36 atoms, 48 k-points, spin-polarised): 2.4 to 10 min each on 16 vCPUs (AMD EPYC), summing to 20 min."]}}